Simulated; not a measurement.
{"formula": "Cs2PdI6", "space_group": "Fm-3m", "property": "band gap", "method": {"name": "HSE06, without phonons or spin–orbit coupling, but for the values that name the coupling", "program": "dft", "known_error": "In our tests on nine compounds of Pd, Pt or Ir without moments, none an oxide, fluoride or chloride, HSE06 missed the measured gap by 0.3 eV on average, either way."}, "notes": ["The change that spin–orbit coupling makes to the gap is from HSE06 made self-consistent with it."], "caution": "The crystal's structure or ground state is in some doubt; see the notes after the results.", "structure": {"cell": {"a": 11.288}, "sites": [["Cs", "8c", 0.25, 0.25, 0.25], ["Pd", "4a", 0, 0, 0], ["I", "24e", 0.2398, 0, 0]], "relaxed_in": "r²SCAN+rVV10", "starting_structure": "a measured one from the Crystallography Open Database"}, "values": {"band_gap_eV": 0.53, "gap_type": "indirect", "valence_top_at": "Γ", "conduction_bottom_at": "X", "least_direct_gap_eV": 0.56, "least_direct_gap_at": "X", "band_gap_with_spin_orbit_eV": 0.4, "least_direct_gap_with_spin_orbit_eV": 0.64}, "ground_state": {"method": "r²SCAN+rVV10", "program": "dft", "energy_above_hull_meV_per_atom": 0, "band_gap_eV": 0.0, "band_gap_with_spin_orbit_eV": 0.0, "magnetic_order": "none"}, "notes_on_the_results": {"notes": ["The structure was relaxed as a metal's, since r²SCAN+rVV10 leaves it no gap.", "The remaining notes are on the crystal's structure and ground state.", "Learned potentials relaxed some other structures of this formula and put them higher, and DFT didn't calculate them, so one may still be lower.", "The ground state's bands, in r²SCAN+rVV10, touch or overlap only slightly, and that functional can close a real gap.", "Spin–orbit coupling takes the ground state's density of states at the Fermi level from 0.10 to 0.07 per eV per atom."]}, "run_times": {"this_property": ["HSE06 single point (9 atoms, 4×4×4 k-mesh): 22 s on 16 vCPUs (AMD EPYC).", "HSE06 single point, 2 runs (9 atoms): 18 s (3×3×3 k-mesh) and 46 s (4×4×4 k-mesh) on 16 vCPUs (AMD EPYC).", "HSE06 single point with band energies, 3 runs (9 atoms, bands at 3 k-points): from 18 s (3×3×3 k-mesh) to 53 s (4×4×4 k-mesh) on 16 vCPUs (AMD EPYC), summing to 1.7 min.", "HSE06+SOC single point with band energies, 2 runs (9 atoms, 3×3×3 k-mesh): 83 s (bands at 1 k-point) and 95 s (bands at 3 k-points) on 32 vCPUs (AMD EPYC).", "Together these used 2.4 vCPU-hours."]}}